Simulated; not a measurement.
{"formula": "YCu2ScO4", "space_group": "P-3m1", "property": "effective masses", "method": {"name": "r²SCAN without spin–orbit coupling or phonons, as the bare bands' conductivity masses, averaged over each edge's carriers at 300 K", "program": "The DFT code and BoltzTraP2 26.3.1", "known_error": "We have no test on bands as narrow as its holes', whose masses depend strongly on the functional, and whose real carriers often hop as small polarons, while in our tests the electrons' masses of 12 semiconductors were 8% off HSE06's."}, "notes": ["A carrier's mass is the harmonic mean over directions.", "The distance to the next band is the least at one k-point, among the states within 0.1 eV of the edge.", "The remaining notes are on the crystal's structure and ground state.", "r²SCAN binds monovalent Cu in oxides too weakly against divalent Cu and the metal, by about 0.1 eV for each Cu atom in our test against measurement. So it makes Cu₂O unstable against CuO and Cu, though the real one is stable.", "r²SCAN puts Cu's and Ag's filled d levels too high, so such a compound's gap is typically 0.8 to 1.5 eV too narrow, and can close."], "structure": {"cell": {"a": 3.381, "c": 11.348}, "sites": [["Y", "1a", 0, 0, 0], ["Cu", "2d", "1/3", "2/3", 0.2569], ["Sc", "1b", 0, 0, 0.5], ["O", "2d", "1/3", "2/3", 0.0969], ["O", "2d", "1/3", "2/3", 0.4165]], "relaxed_in": "r²SCAN", "starting_structure": "a calculated one from the Open Quantum Materials Database"}, "values": {"electron_mass_mₑ": 1.1, "electron_masses_by_direction_mₑ": {"in the ab plane": 0.97, "along c": 1.5}, "electron_density_of_states_mass_mₑ": 2.4, "effective_density_of_conduction_states_at_300_K_per_cm3": 9.4e+19, "conduction_bottom_at": "M", "distance_to_the_next_conduction_band_eV": 0.55, "hole_mass_mₑ": 3.4, "hole_masses_by_direction_mₑ": {"in the ab plane": 2.4, "along c": 19}, "hole_density_of_states_mass_mₑ": 16, "effective_density_of_valence_states_at_300_K_per_cm3": 1.5e+21, "valence_top_at": "H", "distance_to_the_next_valence_band_eV": 0.0}, "ground_state": {"method": "r²SCAN", "program": "dft", "energy_above_hull_meV_per_atom": 59, "magnetic_order": "none"}, "notes_on_the_results": {"notes": ["Two bands meet at the valence top."]}, "run_times": {"this_property": ["r²SCAN single point with band energies, 4 runs (8 atoms, 98 k-points): from 4 s (bands at 1 k-point) to 13 s (bands at 241 k-points) on 4 vCPUs (AMD EPYC), summing to 37 s.", "r²SCAN single point with band energies, 2 runs (8 atoms, 98 k-points, bands at 320 k-points): 7 to 9 s each on 16 vCPUs (AMD EPYC).", "BoltzTraP2, band interpolation and Boltzmann transport (8 atoms, 5 bands, 522 irreducible k-points): 11 s on 4 vCPUs (AMD EPYC).", "Together these used 7.5 vCPU-minutes."]}}